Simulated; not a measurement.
{"formula": "Nb6NiGa2", "space_group": "P-62m", "property": "plasma frequency and Fermi velocity", "method": {"name": "r²SCAN", "program": "The DFT code and BoltzTraP2 26.3.1", "known_error": "In our tests on 28 metals, its plasma frequencies missed the measured ones by 13% in the median and were mostly too high, most of all in the magnets Fe and FeSn, at 1.7 and 2.6 times the measured."}, "notes": ["BoltzTraP2 interpolated the bands from 294 irreducible k-points. The sums over the Fermi surface are at 300 K, without spin–orbit coupling. The plasma frequency is Drude's, unscreened. All electrons are taken to have one mean free path λ, which isn't calculated. Correlations that make electrons heavier are left out."], "values": {"plasma_frequency_eV": 2.81, "rms_fermi_velocity_1e5_m_per_s": 2.69, "resistivity_times_mean_free_path_1e-16_ohm_m2": 18.4, "lowest_plasma_frequency_eV": 1.92, "highest_plasma_frequency_eV": 4.04, "resistivity_times_mean_free_path_along_best_axis_1e-16_ohm_m2": 9.86, "resistivity_times_mean_free_path_along_worst_axis_1e-16_ohm_m2": 32.4}, "structure": {"cell": {"a": 7.116, "c": 3.438}, "sites": [["Nb", "3f", 0.4076, 0, 0], ["Nb", "3g", 0.7466, 0, 0.5], ["Ni", "1a", 0, 0, 0], ["Ga", "2d", "1/3", "2/3", 0.5]], "relaxed_in": "r²SCAN", "starting_structure": "a calculated one from the Alexandria database"}, "ground_state": {"method": "r²SCAN", "program": "dft", "energy_above_hull_meV_per_atom": 47, "magnetic_order": "none"}, "notes_on_the_results": {"notes": ["The plasma frequency is 1.92 eV in the ab plane and 4.04 along c, with a root mean square of 2.81. On their own k-mesh, these sums have 0.70 states per eV and atom at the Fermi level.", "The resistivity times λ is 32.4 × 10⁻¹⁶ Ω m² in the ab plane and 9.86 along c, with a harmonic mean of 18.4."]}, "run_times": {"this_property": ["r²SCAN single point with band energies, 2 runs (9 atoms, 432 k-points): 22 s (bands at 64 k-points) and 29 s (bands at 120 k-points) on 4 vCPUs (AMD EPYC).", "r²SCAN single point with band energies, 3 runs (9 atoms, 432 k-points): from 14 s (bands at 294 k-points) to 21 s (bands at 320 k-points) on 16 vCPUs (AMD EPYC), summing to 53 s.", "BoltzTraP2, band interpolation and Boltzmann transport, 3 runs (9 atoms, 7 bands): from 4 s (64 irreducible k-points) to 4 s (294 irreducible k-points) on 4 vCPUs (AMD EPYC), summing to 12 s.", "Together these used 18 vCPU-minutes."]}}